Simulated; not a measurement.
{"formula": "K2CaSnSe4", "space_group": "I-42m", "property": "Mössbauer parameters", "of": {"nucleus": "119Sn"}, "method": {"name": "r²SCAN+rVV10", "program": "dft", "known_error": "In our tests its isomer shifts missed 27 measured ones by 0.12 mm/s on average, and its splittings were typically a quarter off, and too large for tin(II)."}, "notes": ["The parameters are for atoms at rest. Velocities are for the γ ray of 23.87 keV. The splitting has the sign of eQVzz, for the excited level's tabulated quadrupole moment Q of −132 mb (Stone, IAEA, INDC(NDS)-0833, 2021).", "The isomer shift is against CaSnO₃ or SnO₂, from the density at the nucleus by a straight line that is fitted to the measured shifts of 27 sites. How well it ranks similar crystals hasn't been tested.", "Spin–orbit coupling is left out, which can move the gradients at and beside Sn. In our tests it moved some heavy elements' by next to nothing, and Bi's in Bi₂Se₃ by over half.", "The remaining notes are on the crystal's structure and ground state.", "The gap in r²SCAN+rVV10 is typically 20 to 30% too narrow, by our tests."], "values": {"sites": {"Sn": {"isomer_shift_mm_per_s": 1.51, "quadrupole_splitting_mm_per_s": 0.18, "Vzz_1e21_V_per_m2": -2.12, "asymmetry": 0, "Vzz_axis": "along c"}}}, "structure": {"cell": {"a": 7.968, "c": 7.231}, "sites": [["K", "4c", 0, 0.5, 0], ["Ca", "2a", 0, 0, 0], ["Sn", "2b", 0, 0, 0.5], ["Se", "8i", 0.1794, 0.1794, 0.2846]], "relaxed_in": "r²SCAN+rVV10", "starting_structure": "a calculated one from the Alexandria database"}, "ground_state": {"method": "r²SCAN+rVV10", "program": "dft", "energy_above_hull_meV_per_atom": 32, "magnetic_order": "none"}, "notes_on_the_results": {"notes": ["By Löwdin's projections, Sn's valence shell holds 1.23 s and 2.12 p electrons, of which the p orbital along the axis of Vzz holds 0.71 electrons, and the two across it 0.71 each on average. These counts move charge from anions to cations, so they compare only between sites with like neighbours, and to about 0.03 electron. In our tests an imbalance of under 0.2 electron followed the gradient poorly. In a few test crystals an s electron was worth about +3.6 mm/s of shift, and a p electron −0.4."]}, "run_times": {"this_property": ["r²SCAN+rVV10 single point with electric field gradients (8 atoms, 192 k-points): 41 s on 4 vCPUs (Intel Xeon).", "r²SCAN+rVV10 single point (8 atoms, 192 k-points): 51 s on 4 vCPUs (Intel Xeon).", "Together these used 6.1 vCPU-minutes."]}}